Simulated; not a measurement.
{"formula": "Na3TaSe2S2", "space_group": "Fmm2", "property": "spin–orbit splittings at the band edges", "method": {"name": "r²SCAN with spin–orbit coupling", "program": "dft", "known_error": "In our tests on 11 semiconductors with no atom heavier than tellurium, r²SCAN's split-off energies were typically 5% under the measured ones (in Carrier and Wei, arXiv:cond-mat/0403409), while its gaps are usually too narrow, and its spin splittings have had only one test against measurement (Sakano et al., arXiv:1205.3005)."}, "notes": ["The bands, and so the gap, were made self-consistent with spin–orbit coupling, with no atom moved.", "Coordinates of k are in the reciprocal axes of the conventional cell.", "The remaining notes are on the crystal's structure and ground state.", "The gap in r²SCAN+rVV10 is typically 20 to 30% too narrow, by our tests."], "structure": {"cell": {"a": 9.432, "b": 10.893, "c": 7.479}, "sites": [["Na", "4a", 0, 0, 0], ["Na", "8b", 0.25, 0.25, 0.092], ["Ta", "4a", 0, 0, 0.5074], ["Se", "8c", 0, 0.1901, 0.3361], ["S", "8d", 0.1918, 0, 0.687]], "relaxed_in": "r²SCAN+rVV10", "starting_structure": "a calculated one, made by putting other elements into a structure from the Materials Project or the Crystallography Open Database and relaxing it with the learned potential PET-OMat"}, "values": {"r²SCAN_gap_without_the_coupling_eV": 2.17, "r²SCAN_gap_with_the_coupling_eV": 2.14, "valence_top_at": "near k = (0.04, 0, 1)", "conduction_bottom_at": "near k = (0.04, 0, 1)", "valence_spin_splitting_meV": 0, "valence_spin_splitting_coefficient_α_eV_Å": 0.05, "conduction_spin_splitting_meV": 6, "conduction_spin_splitting_coefficient_α_eV_Å": 0.12}, "ground_state": {"method": "r²SCAN+rVV10", "program": "dft", "energy_above_hull_meV_per_atom": 16, "magnetic_order": "none"}, "notes_on_the_results": {"notes": ["Without the coupling, the valence edge at the zone-boundary point k = (0, 0, 1) has three levels within 258 meV. With it, the second pair of levels there lies 260 meV lower than the first, and the third 313 meV lower. The closest fit to one threefold level has a split-off energy of 83 meV. That doesn't count as a value, since the fit misses one of the levels by 18 meV.", "Without the coupling, the conduction edge isn't a threefold level that lies clear of the other bands, so it gets no split-off energy.", "Spins at the valence edge: the band's two branches lie within 1 meV of each other. Near the zone-boundary point k = (0, 0, 1) they part by 2αk, with a linear coefficient α of 0.05 eV Å along [0 1 0], under 0.05 along [1 0 0], and next to nothing at right angles to both. The spins circle round the point at right angles to k, in Rashba's pattern. Their component along any one axis makes up at most 54% of their squared length, with each direction of k weighted by its splitting squared. Rashba's pattern makes up 100% of the spins' squared length, with the same weights.", "Spins at the conduction edge: the band's two branches lie 6.0 meV apart. The edge lies 0.028 Å⁻¹ from the zone-boundary point k = (0, 0, 1), where time reversal makes them meet, and 1.6 meV lower than the band there. Near that point they part by 2αk, with a linear coefficient α of 0.12 eV Å across [0 0 1] and next to nothing along it. The spins circle round the point at right angles to k, in Rashba's pattern. Their component along any one axis makes up at most 56% of their squared length, with each direction of k weighted by its splitting squared. Rashba's pattern makes up 100% of the spins' squared length, with the same weights."]}, "run_times": {"this_property": ["r²SCAN single point, 2 runs (8 atoms): 11 s (4×4×4 k-mesh) and 21 s (6×6×6 k-mesh) on 4 vCPUs (Intel Xeon).", "r²SCAN single point with band energies, 2 runs (8 atoms, 4×4×4 k-mesh): 8 s (bands at 4 k-points) and 29 s (bands at 66 k-points) on 4 vCPUs (Intel Xeon).", "r²SCAN+SOC single point with band energies (8 atoms, 4×4×4 k-mesh, with a search for the band edges over many further k-points): 26 s on 16 vCPUs (Intel Xeon).", "Together these used 12 vCPU-minutes."]}}